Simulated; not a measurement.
{"formula": "LiScW2O8", "space_group": "C2/c", "property": "Bader charges", "method": {"name": "r²SCAN, with Bader's analysis of the density", "program": "our DFT code", "known_error": "In our tests on over 100 crystals, our DFT code's and VASP's mean charges of an element differed by 0.01 e in the median, and by about 0.3 e at most, in perchlorates, where our DFT code's match a calculation with all the electrons."}, "notes": ["Sites are numbered by element in the order of the structure's list, and are given only where an element's atoms differ by 0.05 e or more.", "A Bader charge is not an oxidation state: in a salt it's usually smaller, and in an alloy it also counts how the atoms share the space.", "Our own script averages the atoms' charges, and gives any maximum of the density on a bond between two like atoms of a non-metal or metalloid to those atoms.", "The values leave out spin–orbit coupling.", "The remaining notes are on the crystal's structure and ground state.", "In a wide-gap oxide of Ti, V, Nb, Ta, Mo or W, the gap in r²SCAN is typically 0 to 15% below the measured edge of absorption, by our tests."], "structure": {"cell": {"a": 9.531, "b": 11.596, "c": 4.923, "beta": 90.86}, "sites": [["Li", "4e", 0, 0.1492, 0.25], ["Sc", "4e", 0, 0.6633, 0.25], ["W", "8f", 0.2422, 0.0907, 0.7461], ["O", "8f", 0.1274, 0.3191, 0.0964], ["O", "8f", 0.1205, 0.1908, 0.6027], ["O", "8f", 0.1431, 0.4438, 0.5653], ["O", "8f", 0.1433, 0.0488, 0.0551]], "relaxed_in": "r²SCAN", "starting_structure": "a calculated one from the Materials Project"}, "values": {"mean_charges_e": {"Li": 0.92, "Sc": 2.18, "W": 3.12, "O": -1.17}, "charges_of_unlike_sites_e": {"O1": -1.12, "O2": -1.12, "O3": -1.25, "O4": -1.17}, "mean_basin_volumes_Å3": {"Li": 3.3, "Sc": 8.4, "W": 8.9, "O": 13.3}}, "ground_state": {"method": "r²SCAN", "program": "our DFT code", "energy_above_hull_meV_per_atom": 0, "magnetic_order": "none"}, "run_times": {"this_property": ["Our DFT code, r²SCAN single point with Bader charges (24 atoms, 144 k-points): 10 s on 16 vCPUs (AMD EPYC)."]}}